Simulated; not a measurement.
{"formula": "HfNi5Pt6", "space_group": "Cmmm", "property": "relaxed structure and formation energy", "method": {"name": "r²SCAN", "program": "our DFT code", "known_error": "On magnetic metals in our tests, it missed measured formation enthalpies by 0.08 eV per atom and volumes by 2% on average. Its competing phases and elements may have used any of our builds. Put on one zero, their energies agreed within 0.13 meV per atom in nine of ten, but about one magnetic run in fifty ended in another state."}, "notes": ["A learned potential took the relaxation's first steps, and DFT finished it. No distortion of lower symmetry was looked for, except any that an order of spins or orbitals brings, so the crystal may be unstable against one.", "The values with spin–orbit coupling rest on a further run, with no atom moved and the spins started along c. All the others leave it out. In our tests on six compounds, our DFT code and VASP differed by 0.01 eV per atom on average in the coupling's effect on the formation energy.", "The hull is built from a list of measured and predicted phases of these elements, in the same method. Most of those were relaxed by a learned potential and then loosely by DFT, which in a few left the potential's cell as it was.", "In our tests the cohesive energies of 22 transition metals missed by 0.4 eV per atom on average, and a compound carries its elements' errors in proportion.", "The states at the Fermi level are averaged over about 0.1 eV.", "A label such as Ni1 counts that element's sites, in the structure's order.", "The formation energy is relative to hcp Hf, ferromagnetic fcc Ni and fcc Pt.", "Our list of phases has no other structure of this formula, so none was compared.", "r²SCAN can give a metal moments that are too large, or that the real one lacks, and can choose the wrong order."], "values": {"formation_energy_eV_per_atom": -0.393, "energy_above_hull_meV_per_atom": 64, "cohesive_energy_eV_per_atom": 5.7, "band_gap_eV": 0.0, "states_at_fermi_level_per_eV_per_atom": 0.86, "unenhanced_sommerfeld_coefficient_mJ_per_K2_per_mol_of_atoms": 2.02, "density_g_per_cm3": 16.45, "volume_Å3_per_atom": 13.82, "magnetic_order": "ferromagnetic", "kind_of_order_is_decided_in_this_method": true, "net_moment_μB_per_formula_unit": 5.17, "formation_energy_with_spin_orbit_eV_per_atom": -0.383, "band_gap_with_spin_orbit_eV": 0.0, "states_at_fermi_level_with_spin_orbit_per_eV_per_atom": 0.88, "dimensions_of_bonding": 3, "is_polar": false, "nearest_neighbours_Å": {"Ni–Pt": 2.58, "Hf–Pt": 2.71}, "neighbours": {"Hf": "8 Pt (4 at 2.71 and 4 at 2.73 Å) and 4 Ni at 2.78 Å [cuboctahedron]", "Ni1": "8 Pt (4 at 2.65 and 4 at 2.66 Å) and 4 Ni at 2.68 Å [cuboctahedron]", "Ni2": "8 Pt (2 at 2.65, 4 at 2.72 and 2 at 2.74 Å), 2 Ni at 2.65 Å and 2 Hf at 2.78 Å [cuboctahedron]", "Ni3": "8 Pt (2 at 2.58, 4 at 2.64 and 2 at 2.67 Å) and 4 Ni (2 at 2.68 and 2 at 2.85 Å) [cuboctahedron]", "Pt1": "6 Ni (2 at 2.58, 2 at 2.65 and 2 at 2.74 Å), 2 Hf at 2.71 Å and 4 Pt at 2.76 Å [cuboctahedron]", "Pt2": "7 Ni at 2.64 to 2.72 Å, 4 Pt (2 at 2.69 and 2 at 2.76 Å) and 1 Hf at 2.73 Å [cuboctahedron]"}, "shortest_distances_of_other_pairs_Å": {"Hf–Hf": 3.88}, "lowest_mixture_of_other_formulas": [{"formula": "HfPt3", "space_group": "P6_3/mmc", "share_of_atoms": 0.333, "formation_energy_eV_per_atom": -1.15, "structure_is_from": "the Materials Project"}, {"formula": "Ni3Pt", "space_group": "Pm-3m", "share_of_atoms": 0.333, "formation_energy_eV_per_atom": -0.09, "structure_is_from": "the Materials Project"}, {"formula": "NiPt", "space_group": "P4/mmm", "share_of_atoms": 0.333, "formation_energy_eV_per_atom": -0.132, "structure_is_from": "the Materials Project"}], "energy_above_that_mixture_meV_per_atom": 64}, "structure": {"cell": {"a": 3.876, "b": 11.583, "c": 7.388}, "sites": [["Hf", "2a", 0, 0, 0], ["Ni", "2d", 0, 0, 0.5], ["Ni", "4i", 0, 0.3282, 0], ["Ni", "4j", 0, 0.3403, 0.5], ["Pt", "4l", 0, 0.5, 0.256], ["Pt", "8n", 0, 0.1696, 0.2576]], "relaxed_in": "r²SCAN", "before_relaxation": {"source": "a calculated one from the Alexandria database", "space_group": "Cmmm", "cell": {"a": 3.905, "b": 11.644, "c": 7.463}, "sites": [["Hf", "2a", 0, 0, 0], ["Ni", "2d", 0, 0, 0.5], ["Ni", "4i", 0, 0.3291, 0], ["Ni", "4j", 0, 0.3386, 0.5], ["Pt", "4l", 0, 0.5, 0.2563], ["Pt", "8n", 0, 0.1691, 0.2567]]}}, "run_times": {"relaxation_and_ground_state": ["The learned potential PET-OMat, first guess at the structure, which DFT may not use (12 atoms): 10 s on 4 vCPUs (AMD EPYC).", "Our DFT code, r²SCAN single point, 2 runs (12 atoms): 18 s (300 k-points, light settings) and 19 s (48 k-points, spin-polarised) on 4 vCPUs (Intel Xeon).", "Our DFT code, r²SCAN single point, 30 runs (spin-polarised): from 10 s (12 atoms, 300 k-points, light settings) to 2.7 min (48 atoms, 72 k-points, light settings) on 16 vCPUs, summing to 34 min.", "Our DFT code, r²SCAN relaxation, 2 runs (spin-polarised, 5 steps): 27 s (12 atoms, 240 k-points) and 2.4 min (24 atoms, 180 k-points) on 16 vCPUs (Intel Xeon).", "Our DFT code, r²SCAN single point (24 atoms, 160 k-points, spin-polarised, light settings): 1.9 min on 16 vCPUs (Intel Xeon).", "Our DFT code, r²SCAN single point with band energies (12 atoms, 600 k-points, bands at 204 k-points, spin-polarised): 56 s on 16 vCPUs (Intel Xeon).", "Our DFT code, r²SCAN single point with density of states (12 atoms, 108 k-points, 864-point k-mesh for the density of states, spin-polarised): 34 s on 16 vCPUs (Intel Xeon).", "Our DFT code, r²SCAN+SOC single point with density of states (12 atoms, 108 k-points, 864-point k-mesh for the density of states): 63 s on 16 vCPUs (AMD EPYC).", "Together these used 11 vCPU-hours."]}}